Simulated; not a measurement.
{"material": "amorphous SiO₂/largely crystalline HfO₂ with an oxide layer of 75% Ba and 25% Eu", "family": "dipole layers between amorphous silica and largely crystalline hafnia", "design": {"dopant": "Eu", "codopant": "Ba", "share": 75}, "added_cations_1e14_per_cm2": {"Ba": 5.44, "Eu": 1.81}, "method": "Learned potentials made this structure. NEP89 quenched the two films, and PET-MAD relaxed them, and then, with every mass set to 25 u, melted the middle of the stack at 5000 K, held it at 3200 K for 4.5 ps, cooled it to 1400 K in 9 ps and then to 100 K, and relaxed it. r²SCAN in VASP at 420 eV (PAW, Γ point, dipole correction) then relaxed it for up to 12 steps, towards 0.12 eV/Å. Atoms tagged 0 stayed where the potentials put them, and those tagged 2 moved as one body. A threshold shift is the vacuum step of a blank, which is the same stack with a layer of HfO₂, less this stack's. The learned potential is poor for open 4f shells, so it melted Y in place of Eu, and only the DFT relaxation tells the two apart. There Eu is trivalent, with its 4f electrons held in the core, so their levels are left out of the gap. Our DFT code has no PAW file of Eu, Gd or Yb with 4f in the core, so VASP calculated these cells. The undoped ones are our DFT code's.", "check_against_measurements": "This method missed its check: for six elements, differences between mean shifts were 0.32 V off, where 0.25 was allowed and predicting no change gives 0.44. That supports a large change's direction, and not its size. The other quantities are unchecked. No measured shift was compared for Ba. No measured shift was compared for Eu.", "limits": "There is no silicon channel, gate metal or fixed charge, and the layer was put at the interface by hand. The potentials have no explicit long-range electrostatics. PET-MAD's energies favour large dipoles more than r²SCAN's do, so it probably exaggerates differences between layers. The slab's free faces can set its gap. The melt's height is fixed by an assumed volume for each oxide, which the added thickness mostly repeats.", "note": "This is one small glass. Its step scatters from glass to glass by 0.6 to 1.2 V, depending on the layer, so only the mean of many is a prediction. A state's shares are of its weight inside VASP's PAW spheres, and another division would give other shares.", "zero_of_the_shifts": "The blank only adds HfO₂ to HfO₂, which should shift nothing, yet its vacuum step lies 0.26 ± 0.05 V from that of the stack with no layer, for an unknown cause. So the zero of these shifts is unsure by about that much, and those from the blank were mostly more negative than the measured ones.", "threshold_shift_of_all_cells_V": {"mean": -1.198, "standard_error": 0.086, "cells": 127, "mean_from_the_stack_with_no_layer": -0.934}, "r2SCAN": {"vacuum_step_hafnia_less_silica_eV": 0.473, "slab_gap_eV": 3.492, "highest_filled_state_shares": {"O": 0.95, "Si": 0.0, "Hf": 0.01, "Ba": 0.03, "Eu": 0.01}, "lowest_empty_state_shares": {"O": 0.53, "Si": 0.44, "Hf": 0.0, "Ba": 0.03, "Eu": 0.01}, "threshold_shift_V": -1.207, "largest_force_left_eV_per_angstrom": 0.169, "dopants": {"Ba": {"effective_coordination_number": 5.38, "oxygen_bond_angstrom": 2.728, "share_of_its_oxygens_on_Si": 0.66, "share_of_its_oxygens_on_Hf": 0.38}, "Eu": {"effective_coordination_number": 5.46, "oxygen_bond_angstrom": 2.309, "share_of_its_oxygens_on_Si": 0.58, "share_of_its_oxygens_on_Hf": 0.42}}, "Si_O_Si_bridges": 43, "oxygens_on_one_Si": 11, "O_O_bonds": 0}, "structure_from_the_learned_potentials": {"cell_angstrom": [10.5, 10.5, 30.0], "elements": "O O Si O O O O O O O Si O O O Si Si O O Si Si O O Si Si O O Si O Si Si O Si Si Si Si Si O Si Si O Si O Si O O O O O Si O O O O O O Si O O O O O O O Si O O Si O O O O O O Hf Hf Hf O O O Hf O O O O O Hf O O O Hf Hf Hf O O O Hf O O O O O Hf O O O O O O O Hf O O O O Hf O Hf O O Hf Hf O O O Hf O O O O O Hf O Hf Hf Hf Hf O Hf O O O Hf O Hf Ba O O Ba O Ba O O Ba Eu O Ba O Eu O O Ba", "tags": "10100010110100101111011010000011100011111111101011110000100000100001011122112221211122111112122221211212212122121111121221112222222111121112222111111111111111111", "positions_angstrom": [[6.471, 8.38, 11.455], [10.096, 2.97, 6.325], [0.5, 9.938, 11.474], [10.276, 7.886, 8.448], [8.275, 9.634, 7.805], [0.673, 5.413, 7.567], [8.494, 5.656, 10.193], [6.567, 9.819, 5.66], [0.572, 5.871, 9.9], [3.546, 0.706, 13.985], [7.968, 6.648, 6.674], [9.798, 3.897, 11.438], [10.433, 0.871, 7.87], [6.603, 4.826, 8.666], [7.7, 6.253, 13.789], [10.237, 1.318, 6.315], [5.844, 0.054, 9.979], [9.82, 0.43, 14.51], [9.119, 0.691, 13.123], [2.955, 4.624, 12.235], [8.426, 7.992, 5.818], [3.524, 1.336, 11.344], [8.347, 3.575, 12.198], [3.906, 7.888, 8.224], [2.759, 6.24, 11.919], [9.047, 0.356, 5.691], [1.273, 0.52, 8.701], [5.052, 3.951, 6.845], [8.095, 9.594, 6.192], [8.754, 8.41, 8.757], [7.275, 3.543, 10.936], [5.31, 9.279, 10.711], [3.242, 2.386, 10.125], [2.573, 0.771, 6.161], [4.541, 2.48, 7.295], [5.128, 10.182, 6.325], [1.848, 10.007, 12.363], [3.775, 10.471, 15.5], [8.174, 8.636, 11.821], [8.321, 7.204, 12.609], [6.96, 5.044, 10.223], [6.239, 6.705, 14.233], [3.326, 0.172, 12.46], [3.105, 3.841, 10.76], [4.282, 4.636, 13.162], [2.347, 10.496, 7.596], [8.33, 2.147, 12.935], [4.578, 6.407, 8.075], [9.843, 4.77, 10.048], [1.66, 4.085, 13.014], [5.891, 5.818, 11.028], [10.091, 0.769, 11.757], [7.896, 7.128, 8.243], [5.435, 1.147, 7.007], [3.135, 2.264, 6.499], [9.962, 4.317, 7.287], [8.006, 10.043, 12.672], [4.354, 2.448, 8.902], [2.32, 7.533, 7.985], [6.473, 6.124, 6.317], [8.878, 5.3, 6.564], [1.109, 0.936, 5.48], [4.274, 8.391, 9.733], [0.96, 6.769, 8.461], [9.624, 3.639, 8.734], [4.681, 8.892, 7.21], [5.628, 5.337, 7.468], [1.862, 1.868, 9.387], [3.78, 10.468, 5.401], [8.476, 8.989, 10.197], [3.734, 8.875, 15.372], [0.908, 9.974, 9.872], [5.84, 5.72, 22.588], [7.095, 2.218, 24.17], [8.653, 3.909, 19.132], [5.955, 2.209, 20.448], [8.564, 5.723, 22.775], [5.841, 2.219, 22.587], [5.803, 0.47, 24.544], [9.619, 5.706, 16.679], [5.802, 7.475, 24.544], [4.824, 8.989, 18.798], [9.946, 2.147, 18.975], [7.382, 2.092, 18.817], [0.548, 3.971, 24.536], [9.68, 7.471, 23.062], [9.992, 7.442, 20.784], [1.974, 7.477, 20.803], [7.198, 3.915, 20.587], [3.435, 7.476, 19.386], [8.62, 0.508, 19.422], [7.097, 9.217, 24.17], [7.487, 9.328, 18.86], [3.316, 2.222, 22.784], [5.844, 9.216, 22.586], [9.678, 3.971, 23.062], [0.549, 0.47, 24.537], [7.2, 7.565, 20.72], [8.565, 9.22, 22.776], [4.708, 4.036, 20.888], [4.699, 0.409, 20.857], [4.428, 7.474, 23.074], [2.328, 5.857, 18.885], [8.245, 7.469, 24.592], [2.99, 3.971, 24.596], [4.881, 5.896, 18.935], [5.802, 3.973, 24.545], [1.961, 3.737, 20.106], [8.243, 3.971, 24.588], [1.84, 9.22, 24.169], [9.972, 4.002, 20.907], [0.548, 7.471, 24.537], [8.736, 6.37, 14.989], [9.168, 7.596, 17.262], [6.193, 5.748, 20.484], [4.617, 2.292, 18.936], [0.737, 2.214, 20.511], [0.591, 5.715, 22.58], [10.014, 9.464, 18.957], [1.842, 5.719, 24.168], [7.097, 5.721, 24.169], [3.795, 3.885, 17.044], [7.218, 0.489, 20.826], [10.131, 5.527, 18.795], [9.678, 0.472, 23.064], [3.313, 9.223, 22.784], [2.989, 0.472, 24.599], [3.314, 5.722, 22.782], [0.588, 2.219, 22.582], [8.244, 0.47, 24.591], [4.429, 0.472, 23.075], [9.948, 0.467, 20.998], [8.687, 7.598, 19.222], [0.917, 9.264, 20.388], [6.043, 9.257, 20.467], [4.43, 3.973, 23.072], [8.547, 4.05, 17.098], [3.655, 4.222, 18.94], [0.753, 5.448, 15.744], [0.59, 9.216, 22.582], [8.561, 2.22, 22.775], [1.842, 2.22, 24.168], [2.988, 7.471, 24.597], [0.88, 5.671, 20.365], [7.854, 1.235, 9.679], [4.689, 7.517, 20.983], [5.174, 0.449, 16.203], [6.091, 2.879, 16.443], [2.181, 8.962, 18.738], [0.499, 9.448, 16.37], [7.907, 4.708, 13.241], [4.356, 9.469, 12.073], [6.153, 8.449, 16.387], [3.558, 0.33, 18.636], [10.117, 8.679, 11.939], [0.507, 6.378, 13.18], [1.901, 0.624, 20.135], [4.79, 6.752, 12.544], [7.639, 5.819, 18.99], [2.602, 0.571, 16.513], [2.048, 3.243, 15.311]]}, "structure_after_r2SCAN": {"cell_angstrom": [10.5, 10.5, 30.0], "elements": "O O Si O O O O O O O Si O O O Si Si O O Si Si O O Si Si O O Si O Si Si O Si Si Si Si Si O Si Si O Si O Si O O O O O Si O O O O O O Si O O O O O O O Si O O Si O O O O O O Hf Hf Hf O O O Hf O O O O O Hf O O O Hf Hf Hf O O O Hf O O O O O Hf O O O O O O O Hf O O O O Hf O Hf O O Hf Hf O O O Hf O O O O O Hf O Hf Hf Hf Hf O Hf O O O Hf O Hf Ba O O Ba O Ba O O Ba Eu O Ba O Eu O O Ba", "tags": "10100010110100101111011010000011100011111111101011110000100000100001011122112221211122111112122221211212212122121111121221112222222111121112222111111111111111111", "positions_angstrom": [[6.489, 8.47, 11.421], [10.096, 2.97, 6.325], [0.541, 10.041, 11.521], [10.276, 7.886, 8.448], [8.275, 9.634, 7.805], [0.673, 5.413, 7.567], [8.504, 5.659, 10.172], [6.567, 9.819, 5.66], [0.572, 5.869, 9.892], [3.829, 0.954, 13.773], [7.968, 6.648, 6.674], [9.787, 3.886, 11.417], [10.433, 0.871, 7.87], [6.603, 4.826, 8.666], [7.807, 6.319, 13.748], [10.237, 1.318, 6.315], [5.871, 0.068, 9.857], [9.774, 0.424, 14.515], [9.115, 0.739, 13.13], [2.971, 4.718, 12.1], [8.426, 7.992, 5.818], [3.498, 1.379, 11.206], [8.345, 3.606, 12.197], [3.906, 7.888, 8.224], [2.813, 6.334, 11.784], [9.047, 0.356, 5.691], [1.273, 0.52, 8.701], [5.052, 3.951, 6.845], [8.095, 9.594, 6.192], [8.754, 8.41, 8.757], [7.252, 3.582, 10.954], [5.326, 9.326, 10.636], [3.195, 2.455, 10.05], [2.573, 0.771, 6.161], [4.541, 2.48, 7.295], [5.128, 10.182, 6.325], [1.883, 10.148, 12.432], [4.195, 10.786, 15.274], [8.184, 8.702, 11.79], [8.333, 7.245, 12.503], [6.955, 5.08, 10.226], [6.365, 6.764, 14.244], [3.392, 0.283, 12.377], [3.123, 3.929, 10.64], [4.258, 4.71, 13.095], [2.347, 10.496, 7.596], [8.32, 2.193, 12.961], [4.578, 6.407, 8.075], [9.845, 4.764, 10.039], [1.671, 4.156, 12.843], [5.916, 5.906, 11.02], [10.101, 0.858, 11.768], [7.896, 7.128, 8.243], [5.435, 1.147, 7.007], [3.135, 2.264, 6.499], [9.962, 4.317, 7.287], [7.995, 10.112, 12.629], [4.354, 2.448, 8.902], [2.32, 7.533, 7.985], [6.473, 6.124, 6.317], [8.878, 5.3, 6.564], [1.109, 0.936, 5.48], [4.288, 8.406, 9.71], [0.96, 6.769, 8.461], [9.624, 3.639, 8.734], [4.681, 8.892, 7.21], [5.628, 5.337, 7.468], [1.82, 1.933, 9.307], [3.78, 10.468, 5.401], [8.518, 9.023, 10.184], [4.134, 9.183, 15.161], [0.962, 10.019, 9.919], [6.57, 6.1, 22.214], [7.825, 2.598, 23.796], [9.362, 4.241, 18.831], [6.686, 2.582, 20.105], [9.293, 6.102, 22.401], [6.571, 2.598, 22.213], [6.533, 0.849, 24.17], [10.113, 6.085, 16.445], [6.531, 7.855, 24.17], [5.511, 9.337, 18.46], [10.644, 2.509, 18.644], [8.092, 2.457, 18.501], [1.278, 4.35, 24.162], [10.409, 7.85, 22.688], [10.703, 7.799, 20.432], [2.682, 7.838, 20.473], [7.897, 4.292, 20.246], [4.124, 7.835, 19.055], [9.322, 0.872, 19.075], [7.827, 9.597, 23.796], [8.155, 9.723, 18.519], [4.045, 2.601, 22.41], [6.573, 9.595, 22.212], [10.407, 4.35, 22.688], [1.279, 0.85, 24.163], [7.896, 7.949, 20.357], [9.295, 9.599, 22.402], [5.415, 4.424, 20.535], [5.419, 0.792, 20.494], [5.157, 7.853, 22.7], [3.02, 6.226, 18.558], [8.974, 7.848, 24.218], [3.719, 4.35, 24.222], [5.577, 6.264, 18.587], [6.531, 4.352, 24.171], [2.653, 4.072, 19.702], [8.972, 4.35, 24.214], [2.57, 9.599, 23.795], [10.695, 4.375, 20.549], [1.277, 7.85, 24.163], [8.915, 6.48, 14.864], [9.68, 7.98, 16.919], [6.895, 6.122, 20.123], [5.376, 2.705, 18.589], [1.439, 2.57, 20.161], [1.321, 6.094, 22.206], [10.684, 9.781, 18.632], [2.571, 6.098, 23.794], [7.826, 6.1, 23.795], [4.403, 4.219, 16.735], [7.93, 0.859, 20.475], [10.829, 5.901, 18.437], [10.408, 0.851, 22.69], [4.043, 9.603, 22.41], [3.718, 0.851, 24.225], [4.043, 6.102, 22.408], [1.318, 2.598, 22.208], [8.974, 0.849, 24.217], [5.159, 0.851, 22.701], [10.646, 0.837, 20.634], [9.35, 8.004, 18.91], [1.612, 9.614, 20.044], [6.737, 9.64, 20.114], [5.159, 4.352, 22.698], [9.243, 4.323, 16.818], [4.351, 4.596, 18.622], [1.197, 6.042, 15.392], [1.32, 9.595, 22.208], [9.291, 2.599, 22.401], [2.572, 2.6, 23.794], [3.717, 7.85, 24.223], [1.572, 6.05, 20.011], [7.888, 1.27, 9.687], [5.404, 7.89, 20.625], [5.623, 0.773, 15.906], [6.73, 3.182, 16.194], [2.847, 9.292, 18.409], [1.192, 9.533, 16.089], [7.95, 4.754, 13.239], [4.352, 9.539, 11.966], [6.788, 8.835, 16.113], [4.237, 0.726, 18.298], [10.136, 8.792, 11.959], [0.521, 6.46, 12.946], [2.579, 0.97, 19.822], [4.814, 6.898, 12.599], [8.356, 6.181, 18.653], [3.057, 0.938, 16.272], [2.537, 3.668, 15.182]]}, "run_times": ["melt and quench of 2 cells with the learned potential PET-MAD, 64 runs (161 atoms): 1,944 to 5,264 s each on 4 vCPUs (AMD EPYC, Intel Xeon).", "r²SCAN relaxation in VASP, 128 runs (161 atoms): 1,142 to 6,429 s each on 16 vCPUs (AMD EPYC, Intel Xeon).", "HSE06 single point in VASP, 4 runs (161 atoms): 1,401 to 2,580 s each on 16 vCPUs (AMD EPYC)."]}